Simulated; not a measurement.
{"formula": "KLu5S8", "space_group": "C2/m", "property": "electric field gradients and quadrupole couplings", "method": {"name": "r²SCAN+rVV10", "program": "dft", "known_error": "In our tests on 74 crystals, 83 quadrupole couplings of various elements lay typically 10% from the measured ones, and within 25% four times in five, though small ones can be far off."}, "notes": ["The gradients are for atoms at rest. Vzz is the tensor's principal value of largest size. A coupling is the size of eQVzz/h, for the isotope's tabulated quadrupole moment Q (Stone, IAEA, INDC(NDS)-0833, 2021). A site's number counts its element's sites in the structure's order.", "Spin–orbit coupling is left out, which can move the gradients at and beside Lu. In our tests it moved some heavy elements' by next to nothing, and Bi's in Bi₂Se₃ by over half.", "The remaining notes are on the crystal's structure and ground state.", "The gap in r²SCAN+rVV10 is typically 20 to 30% too narrow, by our tests."], "caution": "Some of these results are doubtful; see the notes after them.", "values": {"sites": {"K": {"Vzz_1e21_V_per_m2": -1.55, "asymmetry": 0.49, "Vzz_axis": "at 34° to its shortest bond (to S)", "isotope": "39K", "quadrupole_coupling_size_MHz": 2.27, "highest_NQR_line_MHz": 1.18}, "Lu1": {"Vzz_1e21_V_per_m2": 2.02, "asymmetry": 0.34, "isotope": "175Lu", "quadrupole_coupling_size_MHz": 171, "highest_NQR_line_MHz": 36.2}, "Lu2": {"Vzz_1e21_V_per_m2": 6.75, "asymmetry": 0.78, "isotope": "175Lu", "quadrupole_coupling_size_MHz": 569, "highest_NQR_line_MHz": 114}, "Lu3": {"Vzz_1e21_V_per_m2": 6.71, "asymmetry": 0.93, "isotope": "175Lu", "quadrupole_coupling_size_MHz": 566, "highest_NQR_line_MHz": 110}, "S1": {"Vzz_1e21_V_per_m2": -1.63, "asymmetry": 0.41, "isotope": "33S", "quadrupole_coupling_size_MHz": 2.73, "highest_NQR_line_MHz": 1.4}, "S2": {"Vzz_1e21_V_per_m2": 2.69, "asymmetry": 0.96, "isotope": "33S", "quadrupole_coupling_size_MHz": 4.52, "highest_NQR_line_MHz": 2.58}, "S3": {"Vzz_1e21_V_per_m2": 0.92, "asymmetry": 0.11, "isotope": "33S", "quadrupole_coupling_size_MHz": 1.54, "highest_NQR_line_MHz": 0.772}, "S4": {"Vzz_1e21_V_per_m2": -0.7, "asymmetry": 0.92, "isotope": "33S", "quadrupole_coupling_size_MHz": 1.18, "highest_NQR_line_MHz": 0.666}}}, "structure": {"cell": {"a": 19.806, "b": 3.868, "c": 9.307, "beta": 104.48}, "sites": [["K", "2a", 0, 0, 0], ["Lu", "2d", 0, 0.5, 0.5], ["Lu", "4i", 0.1548, 0, 0.445], ["Lu", "4i", 0.2021, 0, 0.8412], ["S", "4i", 0.0785, 0, 0.646], ["S", "4i", 0.2714, 0, 0.3553], ["S", "4i", 0.3313, 0, 0.0034], ["S", "4i", 0.421, 0, 0.6976]], "relaxed_in": "r²SCAN+rVV10", "starting_structure": "a calculated one from the Open Quantum Materials Database"}, "ground_state": {"method": "r²SCAN+rVV10", "program": "dft", "energy_above_hull_meV_per_atom": 27, "magnetic_order": "none"}, "notes_on_the_results": {"notes": ["Where the asymmetry is near 1, Vzz's sign and axis say little."]}, "run_times": {"this_property": ["r²SCAN+rVV10 single point with electric field gradients (14 atoms, 120 k-points): 11 s on 16 vCPUs (AMD EPYC)."]}}